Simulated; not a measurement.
{"formula": "LaAmCl4", "space_group": "C2/c", "property": "band gap", "method": {"name": "HSE06, without phonons or spin–orbit coupling", "program": "dft", "known_error": "In our tests HSE06 left no gap in two magnets that are measured to have one of about 1 eV or more."}, "notes": ["The calculation keeps the crystal's symmetry, so it could miss a gap that needs orbitals or charges to order, or atoms to pair.", "The remaining notes are on the crystal's structure and ground state.", "Nearly all the compounds of Am from which the hull is built are copies of like elements' compounds, so a missing competing phase is likelier than usual.", "In our tests against measurement, r²SCAN bound trivalent americium too weakly, by about 0.8 eV for each Am atom, and tetravalent by 0.4. So it can make americium divalent where it really isn't.", "r²SCAN puts the filled 5f levels of americium too high and the empty ones too low, so the real gap may be much wider than r²SCAN's, as it was by 1.5 to 2 eV in our tests of three dioxides.", "The ground state's two gaps alone don't show whether spin–orbit coupling has inverted the bands.", "r²SCAN+rVV10 can choose the wrong magnetic order, or give one to a crystal that really has none."], "caution": "Some of these results are doubtful; see the notes after them.", "structure": {"cell": {"a": 9.118, "b": 12.737, "c": 6.856, "beta": 126.1}, "sites": [["La", "4e", 0, 0.0065, 0.25], ["Am", "4e", 0, 0.6339, 0.25], ["Cl", "8f", 0.1208, 0.1806, 0.0773], ["Cl", "8f", 0.1899, 0.4402, 0.2524]], "relaxed_in": "r²SCAN+rVV10", "starting_structure": "a guess, made by putting other elements into another crystal's structure, with its cell estimated from like compounds, by learned potentials and a fit to DFT's volumes"}, "values": {"band_gap_eV": 0.0}, "ground_state": {"method": "r²SCAN+rVV10", "program": "dft", "energy_above_hull_meV_per_atom": 18, "band_gap_eV": 0.35, "band_gap_with_spin_orbit_eV": 0.35, "magnetic_order": "antiferromagnetic"}, "notes_on_the_results": {"notes": ["HSE06's gap comes out well under the semilocal one, so its electrons may have settled in another state.", "The bands touch, cross or nearly do, so any gap is under 0.05 eV.", "The band edges aren't followed once the gap has closed, so how far the bands overlap or have crossed is unknown."]}, "run_times": {"this_property": ["HSE06 single point with band energies (24 atoms, 12 k-points, bands at 8 k-points, spin-polarised): 14 min on 32 vCPUs (Intel Xeon).", "PBEsol+U single point (24 atoms, 6 k-points, spin-polarised): 24 s on 4 vCPUs (Intel Xeon).", "HSE06 single point (24 atoms, 12 k-points, spin-polarised): 7.9 min on 32 vCPUs (Intel Xeon).", "Together these used 12 vCPU-hours."]}}